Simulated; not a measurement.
{"formula": "Ca2Al(OH)6Br·2H2O", "space_group": "P-1", "property": "Bader charges", "method": {"name": "r²SCAN+rVV10, with Bader's analysis of the density", "program": "our DFT code", "known_error": "In our tests on over 100 crystals, our DFT code's and VASP's mean charges of an element differed by 0.01 e in the median, and by about 0.3 e at most, in perchlorates, where our DFT code's match a calculation with all the electrons."}, "notes": ["Sites are numbered by element in the order of the structure's list, and are given only where an element's atoms differ by 0.05 e or more.", "A Bader charge is not an oxidation state: in a salt it's usually smaller, and in an alloy it also counts how the atoms share the space.", "Our own script averages the atoms' charges, and gives any maximum of the density on a bond between two like atoms of a non-metal or metalloid to those atoms.", "The remaining notes are on the crystal's structure and ground state.", "The gap in r²SCAN+rVV10 is typically 20 to 30% too narrow, by our tests."], "values": {"mean_charges_e": {"Ca": 1.63, "Al": 2.6, "O": -1.36, "H": 0.58, "Br": -0.72}, "charges_of_unlike_sites_e": {"O1": -1.41, "O2": -1.23, "O3": -1.41, "O4": -1.41}, "mean_basin_volumes_Å3": {"Ca": 11.6, "Al": 3.2, "O": 16.7, "H": 2.9, "Br": 37.1}}, "structure": {"cell": {"a": 5.677, "b": 5.712, "c": 8.576, "alpha": 73.57, "beta": 71.06, "gamma": 60.45}, "sites": [["Ca", "2i", 0.3068, 0.3159, 0.0729], ["Al", "1a", 0, 0, 0], ["O", "2i", 0.1041, 0.7221, 0.876], ["O", "2i", 0.194, 0.2256, 0.3776], ["O", "2i", 0.2618, 0.7201, 0.1255], ["O", "2i", 0.2989, 0.0877, 0.8757], ["H", "2i", 0.0001, 0.7166, 0.5656], ["H", "2i", 0.2222, 0.7178, 0.7659], ["H", "2i", 0.26, 0.7431, 0.2329], ["H", "2i", 0.2754, 0.2801, 0.4363], ["H", "2i", 0.3031, 0.1859, 0.7641], ["Br", "1h", 0.5, 0.5, 0.5]], "relaxed_in": "r²SCAN+rVV10", "starting_structure": "a calculated one from the Alexandria database"}, "ground_state": {"method": "r²SCAN+rVV10", "program": "our DFT code", "energy_above_hull_meV_per_atom": 0, "magnetic_order": "none"}, "run_times": {"this_property": ["Our DFT code, r²SCAN+rVV10 single point with Bader charges (22 atoms, 210 k-points): 14 s on 16 vCPUs (Intel Xeon)."]}}